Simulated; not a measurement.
{"formula": "Sc2ZrTiO", "space_group": "P4/mmm", "property": "optical response and colour of a metal", "method": {"name": "r²SCAN", "program": "dft", "known_error": "In our tests on 21 metals, its reflectance near 633 nm missed the measured one by 4 percentage points in the median, but by 19 to 28 in copper, TiN and AuAl₂, and in an earlier test by 38 in VN."}, "notes": ["The spectrum is that of independent particles, without local fields or spin–orbit coupling. The free electrons' damping isn't calculated, but taken as 0.1 eV. The transitions between bands are smeared by 0.1 eV, and their lifetimes, which would smooth peaks and dips, are left out.", "A reflectance is a flat surface's at normal incidence, and the colour is that of its mirror reflection in daylight. They and ε are means over polarisations. The film is free-standing and has that mean ε, and the sunlight is AM1.5G. The sphere is far smaller than the wavelength, and a value for a range is a mean over photon energy.", "These are the figures of the magnetic order that is given, and can change much with that order. The plasma energy and colour can be far off if the moments are false.", "The lowest plasmon is taken as the first energy at which ε₁ rises through zero with an ε₂ under 2, or under 5 if that zero is sharp. The strongest peak of energy loss can lie far higher. Over 8 eV ε₁ often grazes zero, so the plasmon can be many eV wide, and another zero could have counted. Its energy hasn't been tested against measurement.", "The remaining notes are on the crystal's structure and ground state.", "r²SCAN can give a metal moments that are too large, or that the real one lacks, and can choose the wrong order."], "values": {"unscreened_plasma_energy_of_free_electrons_eV": 2.13, "least_unscreened_plasma_energy_over_polarisations_eV": 1.87, "polarisation_of_plasmon_and_onset": "along c", "lowest_plasmon_eV": 8.32, "interband_onset_eV": null, "reflectance_percent": {"450 nm": 49, "550 nm": 52, "633 nm": 54, "650 nm": 54}, "permittivity_at_633_nm": {"ε1": -1.7, "ε2": 18}, "interband_ε2": {"0.5 eV": 75, "0.75 eV": 53, "1 eV": 31, "1.25 eV": 25, "1.5 eV": 25, "2 eV": 17, "3 eV": 12, "5 eV": 6.1}, "plasmonic_quality_−ε1/ε2_at_633_nm": 0.09, "colour_CIELAB": {"L*": 77, "a*": 0, "b*": 3, "C*": 3}, "sunlight_absorbed_by_an_opaque_piece_percent": 43, "daylight_through_a_10_nm_film_percent": 28, "width_of_hyperbolic_range_eV": 0.0, "absorption_of_a_small_sphere_in_water_um2_per_um3": {"400 to 700 nm": 18, "700 to 1350 nm": 5.9}, "mean_interband_ε2_from_800_to_2500_nm": 39}, "structure": {"cell": {"a": 4.366, "c": 4.632}, "sites": [["Sc", "2e", 0, 0.5, 0.5], ["Zr", "1a", 0, 0, 0], ["Ti", "1c", 0.5, 0.5, 0], ["O", "1b", 0, 0, 0.5]], "relaxed_in": "r²SCAN", "starting_structure": "a calculated one from the Alexandria database"}, "ground_state": {"method": "r²SCAN", "program": "dft", "energy_above_hull_meV_per_atom": 73, "magnetic_order": "antiferromagnetic"}, "notes_on_the_results": {"notes": ["The free electrons' plasma energy is 2.13 eV (1.9 across c and 2.6 along c). The plasmon is given for light polarised along c, where the crystal conducts best. That polarisation's ε₁ first rises through zero at 4.02 eV, but with an ε₂ of 6.4 that is too damped to count as a plasmon. The lowest zero that is sharp, or has little loss, is the plasmon at 8.32 eV.", "Up to 8 eV, the mean ε₂ of the transitions between bands has a local peak of 5.3 at 6.6 eV. For light polarised along c, the ε₂ of the transitions between bands is already over 1 at 0.3 eV, the lowest energy that is looked at, so no onset is given. A clear window, in which it stays under 1 just above the plasmon, is looked for only where the plasmon lies under 5 eV.", "The absorption of a small sphere of it in water has no strong, clear peak between 0.5 and 5 eV, but rises to 81 μm² per μm³ by 5 eV. The sphere's plasmon needs ε₁ near −3.5 and a small ε₂.", "From 0.3 eV, the lowest energy that is looked at, to 0.77 eV, ε₁ is negative for one polarisation and positive for another, and that is the widest of several such stretches. But to count as hyperbolic it has to be larger in size than ε₂ in both, and no such range is 0.05 eV wide. Within that stretch it comes nearest at 0.50 eV, where ε is 18 + 71i across c and −25 + 93i along c."]}, "run_times": {"this_property": ["r²SCAN single point with independent-particle optics (10 atoms, 486 k-points, 146 bands, k·p interpolation between the k-points, spin-polarised): 3.4 min on 4 vCPUs (Intel Xeon)."]}}